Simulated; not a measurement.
{"formula": "Li4FeVTe2O12", "space_group": "P1", "property": "orbital make-up of the electronic states", "method": {"name": "r²SCAN+U (U = 2.5 eV on Fe and 1 eV on V), with Löwdin's projections of the states", "program": "our DFT code", "known_error": "In our tests on eleven compounds of Cr to Ni, VASP's U, which acts on other orbitals than our DFT code's, gave the d states 1 to 9 points more of the valence edge, in one made the lowest empty state another band's, and moved the d states' centre up by up to 0.4 eV and the anion's p down by up to 0.6 in the five where those were compared, while another choice of orbitals often changes a share by 10 to 60% of itself."}, "notes": ["Our DFT code projects the states on free atoms' orbitals, made orthogonal by Löwdin's method, and our own script averages over energy, so counts and shares are approximate.", "A shell's centre is the mean energy of the middle 80% of its filled states, over all its element's atoms, and its marks are the means around their 10% and 90% points. Its count includes its share of the bonds, so a formally empty shell has one too.", "What a shell has below the lowest energy that is counted, as in the 2s bands of N, O and F, is left out, so its count can be short.", "Energies are from the valence-band top, and states are counted down to −12 eV, or −17 for Te 5s. A shell may have gaps between its marks, so its centre is a mean and needn't be a level. Weight in a distant band can pull a mark far out, and the centre too.", "The U lowers the filled states of the shell that it acts on and raises the empty ones, so these figures depend on its size.", "The shares of the highest filled and the lowest empty state are means over any states that are degenerate with them. Those within 0.3 eV can differ, since a flatter band nearby can outweigh that state.", "The rest of the states lies in shells that aren't named, such as most elements' outer s, or in no orbital, as between the atoms. Most metals' empty p shells aren't projected on, so their neighbours' counts and shares take in part of that weight.", "These states are calculated without spin–orbit coupling, which would split Te 5p.", "The remaining notes are on the crystal's structure and ground state.", "In our tests on oxides, the gap in r²SCAN with a U missed measured ones by 0.5 eV on average, and was about as often too wide as too narrow.", "r²SCAN+U can choose the wrong magnetic order, or give one to a crystal that really has none."], "values": {"filled_shells": {"Fe 3d": {"electrons_per_atom": 5.6, "centre_eV": -5.5, "lower_mark_eV": -6.9, "upper_mark_eV": -1.7}, "V 3d": {"electrons_per_atom": 2.8, "centre_eV": -3.99, "lower_mark_eV": -6.3, "upper_mark_eV": -1.6}, "Te 5s": {"electrons_per_atom": 0.7, "centre_eV": -9.66, "lower_mark_eV": -9.9, "upper_mark_eV": -7.3}, "Te 5p": {"electrons_per_atom": 1.2, "centre_eV": -5.62, "lower_mark_eV": -6.6, "upper_mark_eV": -2.9}, "O 2p": {"electrons_per_atom": 5.1, "centre_eV": -2.58, "lower_mark_eV": -5.9, "upper_mark_eV": -0.7}}, "shares_within_0.3_eV_of_the_valence_band_top_percent": {"O 2p": 86, "Fe 3d": 10, "V 3d": 1, "the rest": 3}, "shares_within_0.3_eV_of_the_conduction_band_bottom_percent": {"V 3d": 64, "O 2p": 24, "Te 5s": 4, "Fe 3d": 2, "Te 5p": 1, "the rest": 4}, "shares_of_the_highest_filled_state_percent": {"O 2p": 86, "Fe 3d": 10, "V 3d": 1, "the rest": 3}, "shares_of_the_lowest_empty_state_percent": {"V 3d": 53, "O 2p": 27, "Te 5s": 8, "Fe 3d": 5, "Te 5p": 1, "the rest": 6}}, "structure": {"cell": {"a": 5.028, "b": 5.317, "c": 7.372, "alpha": 94.23, "beta": 90.1, "gamma": 90.23}, "sites": [["Li", "1a", 0, 0, 0], ["Li", "1a", 0.0001, 0.9767, 0.496], ["Li", "1a", 0.4942, 0.4701, 0.011], ["Li", "1a", 0.5028, 0.4959, 0.4818], ["Fe", "1a", 0.4993, 0.0553, 0.211], ["V", "1a", -0.0007, 0.5467, 0.7207], ["Te", "1a", 0.0076, 0.5669, 0.2177], ["Te", "1a", 0.4953, 0.0535, 0.7059], ["O", "1a", 0.13, 0.5908, 0.4607], ["O", "1a", 0.1726, 0.8918, 0.7619], ["O", "1a", 0.1889, 0.2723, 0.1329], ["O", "1a", 0.2982, 0.755, 0.1287], ["O", "1a", 0.3019, 0.3937, 0.7632], ["O", "1a", 0.3739, 0.0987, 0.4675], ["O", "1a", 0.6256, 0.0943, 0.9432], ["O", "1a", 0.6843, 0.3992, 0.2537], ["O", "1a", 0.6968, 0.768, 0.6277], ["O", "1a", 0.8062, 0.279, 0.6371], ["O", "1a", 0.8336, 0.8859, 0.2526], ["O", "1a", 0.8751, 0.5793, 0.9383]], "relaxed_in": "r²SCAN+U (U = 2.5 eV on Fe and 1 eV on V)", "starting_structure": "a calculated one from the Alexandria database"}, "ground_state": {"method": "r²SCAN+U", "program": "our DFT code", "energy_above_hull_meV_per_atom": 47, "magnetic_order": "antiferromagnetic"}, "run_times": {"this_property": ["Our DFT code, r²SCAN+U single point with density of states (40 atoms, 4×4×4 k-mesh, 648-point k-mesh for the density of states, spin-polarised): 15 min on 16 vCPUs (Intel Xeon)."]}}